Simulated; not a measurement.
{"formula": "KSn2", "space_group": "P6_3/mmc", "property": "electric field gradients and quadrupole couplings", "method": {"name": "r²SCAN", "program": "dft", "known_error": "In our tests on 74 crystals, 83 quadrupole couplings of various elements lay typically 10% from the measured ones, and within 25% four times in five, though small ones can be far off."}, "notes": ["The gradients are for atoms at rest. Vzz is the tensor's principal value of largest size. A coupling is the size of eQVzz/h, for the isotope's tabulated quadrupole moment Q (Stone, IAEA, INDC(NDS)-0833, 2021). A site's number counts its element's sites in the structure's order.", "Spin–orbit coupling is left out, which can move the gradients at and beside Sn. In our tests it moved some heavy elements' by next to nothing, and Bi's in Bi₂Se₃ by over half.", "The remaining notes are on the crystal's structure and ground state.", "A real form can lie above another if it is made at high pressure or temperature. DFT can also misrank two forms, as r²SCAN puts rutile above anatase, and hcp Co above bcc."], "caution": "Some of these results are doubtful; see the notes after them.", "values": {"sites": {"K": {"Vzz_1e21_V_per_m2": -0.11, "asymmetry": 0.0, "Vzz_axis": "along c (towards a neighbouring K)", "isotope": "39K", "quadrupole_coupling_size_MHz": 0.167, "highest_NQR_line_MHz": 0.083}, "Sn1": {"Vzz_1e21_V_per_m2": 6.87, "asymmetry": 0.0}, "Sn2": {"Vzz_1e21_V_per_m2": 7.42, "asymmetry": 0.21}}}, "structure": {"cell": {"a": 6.43, "c": 10.438}, "sites": [["K", "4f", "1/3", "2/3", 0.0655], ["Sn", "2a", 0, 0, 0], ["Sn", "6h", 0.8317, 0.6634, 0.25]], "relaxed_in": "r²SCAN", "starting_structure": "a calculated one from the Materials Project"}, "ground_state": {"method": "r²SCAN", "program": "dft", "energy_above_hull_meV_per_atom": 57, "magnetic_order": "none"}, "notes_on_the_results": {"notes": ["At Sn1 and Sn2, a coarser mesh of k-points may change the gradient by up to a quarter, or by 0.04 × 10²¹ V/m² where it is small.", "The remaining notes are on the crystal's structure and ground state.", "Another structure of this formula, one from our own calculations in space group C2/m, lies 35 meV per atom below the crystal."]}, "run_times": {"this_property": ["r²SCAN single point with electric field gradients (12 atoms, 600 k-points): 12 s on 16 vCPUs (AMD EPYC).", "r²SCAN single point with electric field gradients (12 atoms, 320 k-points): 12 s on 4 vCPUs (AMD EPYC).", "Together these used 4.0 vCPU-minutes."]}}